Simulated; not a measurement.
{"series": "elimination from an adsorbed fragment, as the site changes (reaction: SnH₂* → Sn* + H₂(g); crystal: Si; face: (001)-2×1; cover of the other sites: none; top layers: with its top layer of Ge)", "what_changes": "the site", "about": "These values are gathered from the members' own records, and the series may have further members that aren't given here. A pair of members is compared in the methods that have both. The methods disagree on it if two put it in opposite orders, each by more than any stated margin, and it's otherwise too close to tell if one is within that margin. Signs are counted likewise. A percentage is null where the mean size is within the margin. Agreement between methods doesn't show that they're right.", "quantities": [{"quantity": "the reaction energy, in eV", "methods_and_checks": ["Plane-wave PAW DFT on slabs in the DFT code, with no zero-point terms. A learned potential proposed the structures, r²SCAN+rVV10 converged them, and any other method is a single point on those. This sort of step hasn't been checked against measurements. Where 17 of our saddles' energies from the gas were set against experiments, mostly for small molecules on silicon and metals, r²SCAN+rVV10 was off by 0.38 eV on average (70% of their mean size), and too low in 16. On the same structures the error was 0.30 eV (55%) in rev-vdW-DF2, 0.28 eV (51%) in RPBE. RPBE has no dispersion term, so can put a state that dispersion binds, as it does a large adsorbed molecule, far too high. The methods' agreement is therefore also counted without it."], "members": [{"member": "bridging neighbouring atoms of two dimers in one row (Ge and Ge)", "note": "Its own record lists a doubt. ", "r²SCAN+rVV10": -0.21, "HSE06-D3(BJ)": -0.23, "rev-vdW-DF2": -0.43, "RPBE": -0.47}, {"member": "bridging the two atoms of one dimer (Ge and Ge)", "note": "Its own record lists a doubt.", "r²SCAN+rVV10": -0.06, "HSE06-D3(BJ)": 0.17, "rev-vdW-DF2": -0.35, "RPBE": -0.38}], "agreement": {"margin": 0.03, "all methods but RPBE": {"on_each_member's_sign": {"agree": 1, "disagree": 1}, "on_each_pair's_order": {"agree": 1, "disagree": 0}}, "all methods": {"on_each_member's_sign": {"agree": 1, "disagree": 1}, "on_each_pair's_order": {"agree": 1, "disagree": 0}}, "HSE06-D3(BJ) against r²SCAN+rVV10": {"on_each_member's_sign": {"agree": 1, "disagree": 1}, "on_each_pair's_order": {"agree": 1, "disagree": 0}, "mean_difference": 0.105, "mean_absolute_difference_as_percent_of_the_mean_size": 92.6, "mean_absolute_difference_in_changes_between_members_as_percent_of_their_mean_size": 166.7}, "rev-vdW-DF2 against r²SCAN+rVV10": {"on_each_member's_sign": {"agree": 2, "disagree": 0}, "on_each_pair's_order": {"agree": 1, "disagree": 0}, "mean_difference": -0.255, "mean_absolute_difference_as_percent_of_the_mean_size": 188.9, "mean_absolute_difference_in_changes_between_members_as_percent_of_their_mean_size": 46.7}, "RPBE against r²SCAN+rVV10": {"on_each_member's_sign": {"agree": 2, "disagree": 0}, "on_each_pair's_order": {"agree": 1, "disagree": 0}, "mean_difference": -0.29, "mean_absolute_difference_as_percent_of_the_mean_size": 214.8, "mean_absolute_difference_in_changes_between_members_as_percent_of_their_mean_size": 40.0}}}]}